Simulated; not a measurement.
{"material": "A free film of monoclinic (P2₁/c) HfO2 with (100) faces, 2 layers of cations thick, at its crystal's own lattice, bare", "series": ["A free film of HfO2 with faces that come from the fluorite cube's {100}, 2 layers of cations thick, at its crystal's own lattice, bare. What changes is the phase and its face.", "A free film of monoclinic (P2₁/c) HfO2 with (100) faces, at its crystal's own lattice, bare. What changes is the thickness.", "A free film of a compound in the phase monoclinic (P2₁/c) with (100) faces, 2 layers of cations thick, at its crystal's own lattice, bare. What changes is the compound."], "method": "Plane-wave PAW DFT in VASP 6.6.1, with static nuclei and a 600 eV cutoff, on a neutral periodic film of Hf4O8 with 14 Å of vacuum and a dipole correction. It was cut from the crystal's r²SCAN+rVV10 structure (indexed on a cell of 5.087, 5.183 and 5.249 Å at 90.0°, 99.3° and 90.0°), with a face of 5.183 × 5.249 Å at 90.0°. Energies are on a 2×2 k-mesh that is shifted off Γ. Levels are on a 2×2 one with Γ, which can miss a band's edge, and so are HSE06's energies, as differences from r²SCAN+rVV10's. One-shot HSE06 is HSE06's energy and levels on r²SCAN+rVV10's orbitals, without self-consistency. There is no vibrational energy, substrate or electrode. The learned potential PET-MAD, with an electrostatic term of ours, relaxed 315 arrangements of a face on 2 cuts of the crystal, with the inside held, and then 24 whole films. It also relaxed 4 starts made from the forms that like films take at another thickness or strain, in a smaller cell or in a like compound. With steps from PET-MAD, r²SCAN+rVV10 relaxed 2 structures, and this is the lowest that keeps the phase. The others ended -1.06 eV from it. No larger cell was searched, and no other phase unless this film or a like one fell into it. Every atom was free, with no symmetry. The other functionals' values are single points on that structure and on its crystal's. By our own marks, a film keeps its phase if at most a twentieth of its middle layers' bonds break, as few are new, and as vectors they lie within 0.42 Å of the crystal's on average. A bond that moves by over 1.2 Å counts as broken.", "known_errors": ["r²SCAN+rVV10's bare surface energies, as means over Wulff shapes, against 17 measured on oxides, nearly all by calorimetry on powders: 28% off on average (our mark is 25%), and 7 are too large in size; the changes between them are 79% off (mark 50%), and 37 of 49 go the right way. This missed our marks. The measurements disagree too: monoclinic ZrO2 has 3.45 J/m² by its heat of solution (Radha et al., 2009), and 1.93 by that of adsorbing water (Drazin and Castro, 2015).", "r²SCAN+rVV10's shifts of the outer atoms, against 18 from diffraction on TiO2, Al2O3, MgO and ZnO: 64% off on average (our mark is 40%), and 12 are too large in size; 16 of 18 have the right sign. This missed our marks.", "The crystals' ionisation energies in HSE06, one-shot or self-consistent, against 9 from photoemission on oxides and GaN: 7% off on average (our mark is 10%), and 3 are too large in size; the changes between them are 71% off (mark 50%), and 24 of 27 go the right way. This missed our marks.", "A search with twice the effort, from another seed, found a lower form, by over 0.02 J/m², in 0 of 40 bare films that keep their phase. The largest gain was 0.00 J/m², or 0% of their mean surface energy.", "The records give the forms so found, but a film with no such start may have missed as much.", "In PBEsol, Quantum ESPRESSO's energies for each area differ from VASP's by 1.1% on average, in 82 of our bare films.", "On average over the 348 of our bare HfO2 films that had both, one-shot HSE06 differs from self-consistent HSE06 by 0.3% in the energy for each area, +0.05 eV (+0.6%) in the ionisation energy and +0.13 eV (+2.5%) in the gap.", "Another code, our DFT code, with its own PAW files, puts the polar, antipolar and tetragonal crystals' r²SCAN+rVV10 energies over the monoclinic's within 2.1 meV per cation of VASP's, and within 3.5%."], "doubts": ["Some of these results are doubtful; see the notes after them."], "thickness_at_the_crystal's_density_nm": 0.5, "r²SCAN+rVV10_phase": "Of the 16 bonds that its middle has as cut, it has broken 0, and it has made 0 new. As vectors they lie 0.26 Å from the crystal's. The coordination there is 5.2. So it keeps its phase. It is only metastable, as another film that was found lies 1.06 eV a cell (265 meV per cation) lower in r²SCAN+rVV10, at the same lattice. Of the 12 bonds that that one's middle has as cut, it has broken 6, and it has made 2 new. As vectors they lie 1.27 Å from the crystal's. The coordination there is 4.8. So it has left its phase, as it was cut.", "energies": {"about": "The film's energy over that of its crystal, for the area of its two faces, so it's their mean.", "surface_energy_J_per_m2": {"r²SCAN+rVV10": 2.047, "r²SCAN": 1.827, "PBEsol": 1.68, "LDA": 1.896, "one-shot HSE06": 1.684, "HSE06": 1.68, "spread_as_percent_of_the_main_value": 18}, "the_compound's_usual_phase": "monoclinic (P2₁/c)", "the_film's_energy_over_that_phase's_crystal_meV_per_cation": {"r²SCAN+rVV10": 1737.6, "r²SCAN": 1551.3, "PBEsol": 1426.4, "LDA": 1609.8, "one-shot HSE06": 1429.7, "HSE06": 1426.4}}, "r²SCAN+rVV10_stress": {"about": "The film's stress beyond its crystal's, as the mean of its two faces. It's positive where a face would shrink, and x is along the cell's first axis.", "surface_stress_N_per_m": {"xx": 0.0, "yy": -0.95, "xy": 0.0}}, "levels_eV": {"the_top's_vacuum_over_the_bottom's": {"r²SCAN+rVV10": 0.0, "r²SCAN": 0.0, "PBEsol": 0.0, "LDA": 0.0, "HSE06": 0.0}, "about_the_edges": "Against the vacuum beside each face. The film's own edges are its last filled and first empty levels, wherever in the film they lie. The crystal's edges are those of the bulk, placed by the mean potential at the middle layers' cations, so they leave out surface states and confinement.", "the_film's_own_edges": {"r²SCAN+rVV10": {"top": {"ionisation_energy": 7.64, "electron_affinity": 3.48}, "bottom": {"ionisation_energy": 7.64, "electron_affinity": 3.48}, "gap": 4.16}, "one-shot HSE06": {"top": {"ionisation_energy": 8.38, "electron_affinity": 3.07}, "bottom": {"ionisation_energy": 8.38, "electron_affinity": 3.07}, "gap": 5.31}, "HSE06": {"top": {"ionisation_energy": 8.38, "electron_affinity": 3.17}, "bottom": {"ionisation_energy": 8.38, "electron_affinity": 3.17}, "gap": 5.21}}, "the_crystal's_edges": {"r²SCAN+rVV10": {"top": {"ionisation_energy": 7.69, "electron_affinity": 3.14}, "bottom": {"ionisation_energy": 7.69, "electron_affinity": 3.14}, "gap": 4.55}, "one-shot HSE06": {"top": {"ionisation_energy": 8.43, "electron_affinity": 2.68}, "bottom": {"ionisation_energy": 8.43, "electron_affinity": 2.68}, "gap": 5.76}, "HSE06": {"top": {"ionisation_energy": 8.45, "electron_affinity": 2.79}, "bottom": {"ionisation_energy": 8.45, "electron_affinity": 2.8}, "gap": 5.66}}}, "r²SCAN+rVV10_structure": {"about": "Coordinations are Hoppe's effective ones, with their weighted bond lengths. An anion's charge is Bader's, with its hydrogens'. A face's anions are those down to 1.2 Å under its outer layer of cations.", "space_group_within_0.05_A": "P2_1/c", "its_cut_leaves_two_like_faces": true, "the_crystal": {"coordination": 6.8, "bond_A": 2.125, "bader_charge_e": 2.65, "anions": ["4 O on 3 cations at 2.08 Å, -1.30 e", "4 O on 4 cations at 2.19 Å, -1.35 e"]}, "layers_of_cations_from_the_top": {"coordination": [5.2, 5.2], "bond_A": [2.064, 2.064], "bader_charge_e": [2.55, 2.55]}, "spacings_between_them_A": [2.085], "their_changes_from_the_crystal's_percent": [-6.8], "each_face's_anions_and_any_foreign_ones_inside": {"top": ["2 O on 2 cations at 1.95 Å, -1.20 e", "2 O on 4 cations at 2.20 Å, -1.35 e"], "bottom": ["2 O on 2 cations at 1.95 Å, -1.20 e", "2 O on 4 cations at 2.20 Å, -1.35 e"]}, "cell_A": [[5.183, 0.0, 0.0], [0.0, 5.249, 0.0], [0.0, 0.0, 18.2]], "fractional_positions": {"O": "0.8187 0.3590 0.6141; 0.6807 0.8590 0.6141; 0.2609 0.3148 0.5240; 0.2385 0.8148 0.5240; 0.7609 0.7777 0.4760; 0.7385 0.2777 0.4760; 0.3186 0.7336 0.3859; 0.1808 0.2336 0.3859", "Hf": "0.9241 0.0568 0.5573; 0.5753 0.5568 0.5573; 0.4240 0.0358 0.4427; 0.0753 0.5358 0.4427"}}, "notes_on_the_results": {"doubts": ["Any faces with which it leaves its phase are passed over, so its faces needn't be those that it has at other thicknesses.", "No barrier towards the lower film was calculated, so this one may only rest on a shoulder on the way there."]}, "run_times": ["a crystal's r²SCAN+rVV10 relaxation in VASP, with steps from PET-MAD, 3 runs (12 to 24 atoms): 415 to 482 s each on 16 vCPUs (AMD EPYC).", "a search of the faces with the learned potential PET-MAD, 3 runs (12 atoms): 62 to 268 s each on 16 vCPUs (AMD EPYC, Intel Xeon).", "a film's r²SCAN+rVV10 relaxation in VASP, with steps from PET-MAD, 2 runs (12 atoms): 129 to 253 s each on 8 vCPUs (AMD EPYC).", "relaxations with the learned potential PET-MAD, 2 runs (12 atoms): 19 to 30 s each on 8 vCPUs (AMD EPYC).", "a film's single points in VASP, in r²SCAN+rVV10, r²SCAN, PBEsol and the LDA, with Bader's charges by critic2 (12 atoms): 214 s on 8 vCPUs (AMD EPYC).", "a film's one-shot HSE06 single point in VASP, after one in r²SCAN+rVV10 (12 atoms): 66 s on 16 vCPUs (Intel Xeon).", "a film's HSE06 single point in VASP, after one in r²SCAN+rVV10 (12 atoms): 222 s on 16 vCPUs (AMD EPYC).", "a crystal's single points in VASP, in r²SCAN+rVV10, r²SCAN, PBEsol and the LDA, with Bader's charges by critic2 (12 atoms): 158 s on 8 vCPUs (AMD EPYC).", "a crystal's one-shot HSE06 single point in VASP, after one in r²SCAN+rVV10, 2 runs (12 atoms): 101 to 135 s each on 8 vCPUs (AMD EPYC).", "a crystal's HSE06 single point in VASP, after one in r²SCAN+rVV10 (12 atoms): 631 s on 16 vCPUs (AMD EPYC).", "a crystal's single points in VASP, in r²SCAN+rVV10, r²SCAN, PBEsol and the LDA, with Bader's charges by critic2 (12 atoms): 176 s on 16 vCPUs (AMD EPYC).", "a crystal's HSE06 single point in VASP, after one in r²SCAN+rVV10 (12 atoms): 583 s on 32 vCPUs (AMD EPYC).", "a crystal's r²SCAN+rVV10 relaxation in VASP, with steps from PET-MAD, 6 runs (12 atoms): 264 to 519 s each on 8 vCPUs (AMD EPYC)."]}